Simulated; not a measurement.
{"formula": "AgIn2F7", "space_group": "R-3m", "property": "spin–orbit splittings at the band edges", "method": {"name": "r²SCAN with spin–orbit coupling", "program": "dft", "known_error": "In our tests on 11 semiconductors with no atom heavier than tellurium, r²SCAN's split-off energies were typically 5% under the measured ones (in Carrier and Wei, arXiv:cond-mat/0403409), while its gaps are usually too narrow, and its spin splittings have had only one test against measurement (Sakano et al., arXiv:1205.3005)."}, "notes": ["The bands, and so the gap, were made self-consistent with spin–orbit coupling, with no atom moved.", "The crystal has an inversion, which with time reversal keeps every level twofold, so no band's spins are split.", "Coordinates of k are in the reciprocal axes of the conventional cell.", "The remaining notes are on the crystal's structure and ground state.", "r²SCAN puts Cu's and Ag's filled d levels too high, so such a compound's gap is typically 1 to 2 eV too narrow, and can close."], "values": {"r²SCAN_gap_without_the_coupling_eV": 1.27, "r²SCAN_gap_with_the_coupling_eV": 1.15, "valence_top_at": "zone-boundary point k = (0, 0, 1.5)", "conduction_bottom_at": "Γ", "valence_spin_splitting_meV": 0, "valence_spin_splitting_coefficient_α_eV_Å": 0, "conduction_spin_splitting_meV": 0, "conduction_spin_splitting_coefficient_α_eV_Å": 0}, "structure": {"cell": {"a": 3.807, "c": 31.764}, "sites": [["Ag", "3a", 0, 0, 0], ["In", "6c", 0, 0, 0.435], ["F", "3b", 0, 0, 0.5], ["F", "6c", 0, 0, 0.0862], ["F", "6c", 0, 0, 0.2164], ["F", "6c", 0, 0, 0.3705]], "relaxed_in": "r²SCAN", "starting_structure": "a calculated one from the Alexandria database"}, "ground_state": {"method": "r²SCAN", "program": "dft", "energy_above_hull_meV_per_atom": 52, "magnetic_order": "none"}, "notes_on_the_results": {"notes": ["Without the coupling, neither edge is a threefold level that lies clear of the other bands, so no split-off energy is given."]}, "run_times": {"this_property": ["r²SCAN+SOC single point with band energies (10 atoms, 100 k-points, with a search for the band edges over many further k-points): 11 s on 16 vCPUs (AMD EPYC)."]}}